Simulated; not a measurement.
{"formula": "MnSn2", "space_group": "I4/mcm", "property": "barrier to an atom's migration", "of": {"atom": "Mn", "mechanism": "vacancy", "path": "the easiest"}, "method": {"name": "r²SCAN in a supercell, on paths from nudged elastic bands in the learned potential PET-OMat", "program": "The DFT code, with UPET 0.3.1 and ASE 3.30 for the paths", "known_error": "For vacancies in eight pure metals in our tests, plain r²SCAN missed measured barriers by 0.12 eV on average."}, "notes": ["The barrier is the least energy, above the lowest form of one isolated vacancy, at which the hops that were found join into an endless path. The energy to make the vacancy, its binding to other defects, and zero-point motion are left out.", "The supercell has 96 atoms and repeats every 13.5 Å, with the crystal's lattice held. The vacancy is neutral, since the crystal is a metal.", "The potential's own figures and the size corrections come from structures that the learned potential PET-OMat relaxed and DFT didn't. The potential was trained on PBE.", "Only hops between Mn's own sites were tried, though in an alloy a path through another element's may be lower.", "Each energy has its own size correction, for the strain between the defect and its periodic copies, which the potential finds in a cell of 192 atoms. The nearest copies lie hardly farther off in the larger cell, so it shows only part of the strain.", "The search follows a limited number of forms and hops, and can miss a lower path.", "Fixed settings of the search for hops, unless a run says otherwise: BFGS relaxes the defect's forms to 0.015 eV/Å or for 150 steps, whichever comes first. Each hop is first relaxed halfway along, in up to 5 of the roomiest ways past the atoms in between. Only hops that may bear on a barrier, and a few more, get a band, by one of those ways. Another way gets one only if its middle lies below that band's top, so a lower way can be missed. A band starts with 5 to 9 images between its ends, and has springs of 1 eV/Å² and the improved tangent. FIRE moves it to 0.3 eV/Å or for 25 steps, and then, with its top image climbing and looser limits for the others, to 0.04 eV/Å or for 80 steps. A band that passes a resting place is split there. A top image that hasn't settled is then moved on its own, by BFGS. A hop is given up if its ends relax to other places, if over 0.12 eV/Å is left on its top image, or if an atom jumps over 2.2 Å between images. In a larger cell BFGS relaxes each form and saddle to 0.01 eV/Å or for 110 steps, with a saddle kept from moving along its unstable mode, or along its band if none is found. It counts as lost there if its fastest atom's distance to one of its 4 nearest neighbours changes by over 0.3 Å. Any band still running 120 minutes into the search is stopped, and so is any relaxation at 180 minutes.", "Fixed settings of the denser bands in PET-OMat: up to 12 hops that still have no saddle, and may decide the easiest path or the barrier that was asked for, get such bands from two starts, and keep the lower. Those have 7 to 35 images between their ends, whatever number the run has set, and springs of 5 eV/Å². FIRE moves them whole for up to 250 steps, and only then do their top images climb, by BFGS. They are given up 220 minutes into the search, and in this potential the search's other two limits on time are 180 minutes longer than usual.", "Fixed settings of DFT's correction of a hop: it takes up to 10 quasi-Newton steps, which start from the potential's force constants and move no atom over 0.2 Å. They end once the next is predicted to change the energy by under 0.02 eV, or 0.06 after the last that is allowed, and that change is added. A saddle whose first forces reach 0.15 eV/Å (rms) is also tested by a step off it, if any step is left.", "The values leave out spin–orbit coupling.", "The remaining notes are on the crystal's structure and ground state.", "r²SCAN puts grey tin, the reference for Sn, about 0.1 eV per atom too far below white tin, the metal (against the real difference in Mehl et al., arXiv:2010.07168). So a metal's formation energy can be about 0.1 eV too high for each Sn atom, as our fit to measured intermetallics also finds, with a wide scatter. That changes its energy above the hull only where elemental Sn is a competing phase.", "r²SCAN can give a metal moments that are too large, or that the real one lacks, and can choose the wrong order.", "r²SCAN's large moments on Mn made several metals' volumes over 5% too large in our tests."], "caution": "Some of these results are doubtful; see the notes after them.", "structure": {"cell": {"a": 6.733, "c": 5.577}, "sites": [["Mn", "4a", 0, 0, 0.25], ["Sn", "8h", 0.1656, 0.6656, 0]], "relaxed_in": "r²SCAN", "starting_structure": "a measured one from the Crystallography Open Database"}, "values": {"barrier_eV": 0.94, "path_crosses_the_crystal": "along c", "hops_calculated_in_DFT": [{"between": "two Mn sites", "length_Å": 2.79, "direction": "along c", "saddle_above_the_lowest_form_eV": 0.94}], "neighbours_of_the_moving_atom": {"at_the_limiting_saddle": "4 Sn at 2.70 Å", "nearest_other_atom_there": "Sn at 3.68 Å", "nearest_Sn_there_had_they_not_moved": "2.51 Å", "nearest_Sn_when_it_is_on_its_lattice_site": "8 at 2.87 Å"}, "size_correction_in_the_barrier_eV": 0.0, "by_the_learned_potential_alone": {"barrier_eV": 1.01, "energies_along_the_limiting_hop_without_size_correction_eV": [0.0, 0.27, 0.79, 1.01, 0.83, 0.31, 0.0], "limiting_hop_bows_by_Å": 0.0}}, "ground_state": {"method": "r²SCAN", "program": "dft", "energy_above_hull_meV_per_atom": 49, "magnetic_order": "antiferromagnetic"}, "notes_on_the_results": {"notes": ["The supercell's net moment is 4.2 μB with the vacancy at rest, and 4.2 at the saddle, where the moving Mn has 4.0. Each was started from one pattern of spins, and other states of the spins or orbitals, which weren't searched, could shift the barrier. Hops that differ only in the spins of their two sites count as one, so another of them may be lower.", "On the potential's vacancy and saddle, r²SCAN found forces of 0.13 eV/Å (rms). Relaxing them in r²SCAN moved atoms by up to 0.16 Å. That took 3 steps for the vacancy and 3 steps for the saddle.", "Of 3 candidate hops, the potential has a finished band for each. With no correction for the cell's size, it has the limiting hop's top at 1.01 eV. The lowest hops that this calculation left to the potential are one of 5.52 Å along ⟨111⟩, with its top at 1.89 eV by a path that bows 2.4 Å; one of 4.76 Å along ⟨110⟩, at 2.08 eV.", "No barrier is given for all three directions, since the lowest path that was found between Mn's own sites needs a hop of 5.52 Å, while Sn's lie 2.87 Å from them, so that a cycle of jumps through those, which isn't tried, may be lower.", "For such a defect a potential can be much farther from DFT than for a simple ion in a salt. To the potential this lattice is stretched, with a mean tension of 4.4 GPa, which can shift its own values. PET-OMat takes no spins as input, and learned mostly from parallel ones.", "In the supercell the potential has 1.01 eV for the saddle that limits its own easiest path, and on the same structures, with no atom moved, a second potential, MACE-MPA-0, has 0.94 eV.", "The remaining notes are on the crystal's structure and ground state.", "Its volume ends 6% larger than in the measured structure from which it began, which is beyond the usual error.", "In its magnetic order, a distortion shifts atoms by up to 0.03 Å, which is averaged out in the structure that is given."]}, "run_times": {"this_property": ["The learned potential PET-OMat, relaxations and nudged elastic bands for a vacancy's hops, then single points of the smaller cell in MACE-MPA-0 (95 atoms, at least 3 paths, minima and saddles relaxed again with 191 atoms): 10 min on 16 vCPUs (Intel Xeon).", "The learned potential PET-OMat, finite-difference Hessian to precondition DFT's steps, 2 runs (95 atoms): 69 to 71 s each on 4 vCPUs (AMD EPYC).", "r²SCAN single point, 8 runs (95 atoms, 3×3×3 k-mesh, spin-polarised): 2.5 to 3.4 min each on 16 vCPUs (AMD EPYC), summing to 21 min.", "Together these used 8.6 vCPU-hours."]}}